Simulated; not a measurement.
{"formula": "CoNiRh4", "space_group": "C2/m", "property": "altermagnetism and spin splitting", "method": {"name": "r²SCAN", "program": "dft", "known_error": "Its classing of a given order agreed with a second analysis for all 137 antiferromagnets in our tests, so it is as sure as the calculated order and structure."}, "notes": ["The remaining notes are on the crystal's structure and ground state.", "r²SCAN puts the magnetic metals Cr, Fe and Co too low in energy beside many of their compounds, so one that has been made can seem unstable, most of all where that element is among its competing phases.", "r²SCAN can give a metal moments that are too large, or that the real one lacks, and can choose the wrong order."], "caution": "The crystal's structure or ground state is in some doubt; see the notes after the results.", "structure": {"cell": {"a": 8.382, "b": 3.66, "c": 5.343, "beta": 108.71}, "sites": [["Co", "2a", 0, 0, 0], ["Ni", "2c", 0, 0, 0.5], ["Rh", "4i", 0.337, 0, 0.169], ["Rh", "4i", 0.3377, 0, 0.669]], "relaxed_in": "r²SCAN", "starting_structure": "a calculated one from the Alexandria database"}, "values": {"is_altermagnet": false, "largest_spin_moment_within_a_sphere_μB": 2.17}, "ground_state": {"method": "r²SCAN", "program": "dft", "energy_above_hull_meV_per_atom": 58, "magnetic_order": "antiferromagnetic"}, "notes_on_the_results": {"notes": ["In the calculated order, spins are parallel out to 4.53 Å, and opposed in half of the Co–Ni pairs at 4.57 Å and in half of the Co–Co pairs at 4.57 Å. The real crystal's pattern can be another.", "It isn't an altermagnet, since a translation takes one spin's atoms to the other's, which makes the two spins' bands the same at every k-point. None of the orders that were searched is one.", "The remaining notes are on the crystal's structure and ground state.", "In its magnetic order, a distortion shifts atoms by up to 0.01 Å, which is averaged out in the structure that is given.", "The ground state leaves out spin–orbit coupling, which is strong on Rh, and can change or remove the moments, and with them the order and any gap."]}}